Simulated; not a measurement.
{"formula": "AgIn2", "space_group": "I4/mcm", "property": "core-level binding energy in X-ray photoemission", "of": {"line": "In 3d5/2"}, "method": {"name": "HSE06 without the valence electrons' spin–orbit coupling, with a core electron lifted to the Fermi level on one atom in a supercell of 24 atoms, and the valence electrons relaxed (ΔSCF)", "program": "dft", "known_error": "In our tests without moments, this calculation in HSE06 put 15 measured lines of elements past Ti too low by 0.4 to 2.8 eV, so only differences between one element's crystals should be set against measurements."}, "notes": ["The energies are the calculation's own, with no measured line to set their scale. In the supercell, the DFT code's search for a lower state of the electrons was off. Satellites, vibrations and surfaces are left out.", "The remaining notes are on the crystal's structure and ground state.", "A real form can lie above another if it is made at high pressure or temperature. DFT can also misrank two forms, as r²SCAN puts rutile above anatase, and hcp Co above bcc."], "values": {"binding_energy_from_the_fermi_level_eV": 441.39, "counted_from": "the Fermi level"}, "structure": {"cell": {"a": 6.896, "c": 5.656}, "sites": [["Ag", "4a", 0, 0, 0.25], ["In", "8h", 0.1548, 0.6548, 0]], "relaxed_in": "r²SCAN", "starting_structure": "a measured one from the Crystallography Open Database"}, "ground_state": {"method": "r²SCAN", "program": "dft", "energy_above_hull_meV_per_atom": 19, "magnetic_order": "none"}, "notes_on_the_results": {"notes": ["The same calculation in plain r²SCAN gives 443.74 eV. Part of that difference is the core's own, and alike in all of the element's crystals.", "The energies include −0.16 eV, by which a finer search of the k-points moves their zero in the ground state's own functional.", "The remaining notes are on the crystal's structure and ground state.", "The crystal lies 19 meV per atom above another structure of this formula, one built by analogy with a form of AuIn₂, in space group Fm-3m."]}, "run_times": {"this_property": ["HSE06 single point (6 atoms, 300 k-points): 22 min on 16 vCPUs (Intel Xeon).", "HSE06 ΔSCF core-level binding energy from a ground state and a spin-polarised core-hole run (24 atoms, 75 k-points): 12 min on 32 vCPUs (AMD EPYC).", "r²SCAN single point (6 atoms, 300 k-points): 9 s on 4 vCPUs (AMD EPYC).", "r²SCAN ΔSCF core-level binding energy from a ground state and a spin-polarised core-hole run (24 atoms, 75 k-points): 57 s on 16 vCPUs (AMD EPYC).", "Together these used 13 vCPU-hours."]}}